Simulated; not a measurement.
{"formula": "Fe4Zn", "space_group": "I4/m", "property": "electric field gradients and quadrupole couplings", "method": {"name": "r²SCAN", "program": "dft", "known_error": "In our tests on 74 crystals, none a known magnet or with a U, 83 quadrupole couplings lay typically 10% from the measured ones, but small ones can be far off, and in four salts with nearly degenerate d orbitals Fe's Mössbauer splittings were mostly 1.6 to 3 times too large."}, "notes": ["The gradients are for atoms at rest. Vzz is the tensor's principal value of largest size. A coupling is the size of eQVzz/h, for the isotope's tabulated quadrupole moment Q (Stone, IAEA, INDC(NDS)-0833, 2021).", "The gradients are those of the magnetic state, whose order, uneven filling of the orbitals or slight distortion can give a site a gradient or an asymmetry that the structure's symmetry forbids. Where it makes a site's atoms differ, the largest is given. An NQR line leaves out the hyperfine field of that order, which would split it.", "The remaining notes are on the crystal's structure and ground state.", "r²SCAN puts the magnetic metals Cr, Fe and Co too low in energy beside many of their compounds, so one that has been made can seem unstable, most of all where that element is among its competing phases.", "r²SCAN can give a metal moments that are too large, or that the real one lacks, and can choose the wrong order."], "caution": "Some of these results are doubtful; see the notes after them.", "values": {"sites": {"Fe": {"Vzz_1e21_V_per_m2": 3.79, "asymmetry": 0.45}, "Zn": {"Vzz_1e21_V_per_m2": 1.36, "asymmetry": 0.0, "Vzz_axis": "along c", "isotope": "67Zn", "quadrupole_coupling_size_MHz": 4.02, "highest_NQR_line_MHz": 1.21}}}, "structure": {"cell": {"a": 6.367, "c": 2.995}, "sites": [["Fe", "8h", 0.1944, 0.399, 0], ["Zn", "2a", 0, 0, 0]], "relaxed_in": "r²SCAN", "starting_structure": "a calculated one from the Alexandria database"}, "ground_state": {"method": "r²SCAN", "program": "dft", "energy_above_hull_meV_per_atom": 31, "magnetic_order": "ferromagnetic"}, "notes_on_the_results": {"notes": ["At Fe, a coarser mesh of k-points may change the gradient by up to a quarter, or by 0.04 × 10²¹ V/m² where it is small.", "The remaining notes are on the crystal's structure and ground state.", "The crystal's relaxation moved far from the starting structure."]}, "run_times": {"this_property": ["r²SCAN single point with electric field gradients, 2 runs (5 atoms, spin-polarised): 43 s (3,000 k-points) and 1.8 min (6,591 k-points) on 16 vCPUs (Intel Xeon)."]}}